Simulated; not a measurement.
{"title": "HF splitting its H–F bond over TiF₂ and O, with a second HF as the proton's relay, on fluorinated anatase TiO₂(101), with 5.2 terminal F and 5.2 bridging F per nm²", "sort": "a cation's further halogenation", "process": "chemical etching, by neutral molecules or atoms in a vacuum, with no ions, light or solvent", "equation": "*TiF₂ + *O + HF(g) + HF(g) → *TiF₂–F + *O–H + HF(g)", "notation": "A star marks an atom that is bound to the rest of the solid, a dot a dangling bond, and (g) one molecule or atom in the gas. A cation is written with every halogen that touches it, shared ones included, and without its other anions, so that isn't its valence.", "surface": "fluorinated anatase TiO₂(101), with 5.2 terminal F and 5.2 bridging F per nm².", "molecules": ["HF, hydrogen fluoride"], "series": [{"series": "A molecule parts over two of the surface's atoms (the etchant: HF; the surface: fluorinated anatase TiO₂(101), with 5.2 terminal F and 5.2 bridging F per nm²; the site: 1; the cation's halogens: F₂; the atoms to which its halves are drawn: Ti and O)", "what_changes": "the proton's relay", "here": "HF"}, {"series": "A molecule parts over two of the surface's atoms (the etchant: HF; the proton's relay: HF; the cation's halogens: F₂; the atoms to which its halves are drawn: a cation and O)", "what_changes": "the surface and its site", "here": "fluorinated anatase TiO₂(101), with 5.2 terminal F and 5.2 bridging F per nm²; site 1, Ti and O"}], "method": {"slab": "The slab was cut from the bulk crystal, with 4 corrugated layers, of which the lowest is held. Some of the top layer's O were each exchanged for two F, at places that were sought with the learned potential PET-MAD and ranked in r²SCAN+rVV10. Its back has the same ending, which is held too. For this record DFT relaxed all but the 42 held atoms of the slab's 156 (Ti₄₈O₈₄F₂₄), in a periodic cell of 11.33 by 10.25 Å at 90° (1.16 nm²) that is 30 Å high. The cell's sides and the held atoms' places were set beforehand, with our DFT code, another plane-wave PAW code.", "dft": "Plane-wave PAW DFT in VASP 6.6.1, with a cutoff of 500 eV, the Γ point alone, Gaussian smearing of 0.01 eV and a dipole correction. Each gas is one molecule in a box, at the same cutoff. The PAW datasets are VASP's F_GW_new, H_GW, O_GW_new and Ti_sv_GW, whose projectors are applied in real space on slabs. Structures were converged on r²SCAN+rVV10's own forces, to 0.03 eV/Å unless a doubt says otherwise, by our optimiser, in which a learned potential only chooses the next point. Each energy is then a single point from a fresh start, with its total moment held at a whole number. Where a closed shell on a slab had orbitals that polarise easily, or a narrow gap, a start with opposed moments was tried too, and a triplet if that won, if the gap was narrow or, in r²SCAN+rVV10, if one atom had filled and empty levels close together. A molecule with a small gap was tried at other total moments. Other methods began from r²SCAN+rVV10's moments, and on a slab kept an open shell's total. The lowest state is given, and that search can miss a lower one. The values in HSE06-D3(BJ), rev-vdW-DF2 and RPBE are such single points on r²SCAN+rVV10's structures, and not those methods' own minima or saddles. RPBE has no dispersion term, so can put a state that dispersion binds, as it does a large adsorbed molecule, far too high. Short launches in RPBE start each run, seed its spins, and print the charges of r²SCAN+rVV10's orbitals, which they then hold still. Their energies and forces, of which VASP can warn, aren't used. HSE06's exact exchange is on VASP's coarser grid (PRECFOCK = Fast), which by an estimate puts about 1% of such cases off by 0.02 to 0.05 eV, or over 10% of a small value.", "search": "Paths were searched with the potential PET-MAD (PET-MAD-S 1.6, learned from r²SCAN without spin), with D3(BJ) added. From 4 choices of reacting atoms it relaxed 159 poses with the bonds half made, tried to climb from 9 of them to saddles, and drove the bonds from 16 other starts, and found 22 paths, repeats included. 5 of the lowest paths were then tried in DFT. The record gives one that runs downhill from the gas if there is one, and otherwise the lowest, preferring those without side reactions. Each saddle has a negative curvature in DFT, and was followed down on both sides. A lower path, or another reaction altogether, may exist. Any barrier between the gas and the path's start wasn't searched for in DFT. Beside those counts, a second search from 30 new starts, with another learned potential, offered DFT two further paths. The path that is given came from it. The lowest product was also sought by a second search, from new starts.", "zero_point_terms": "They are harmonic, from the vibrations of 13 atoms at and around the reacting bonds, with all the others held. DFT's are from central differences of 0.03 Å, which soften the turning of an X–H, so that a free H₂'s or HF's reads up to about 200i cm⁻¹. "}, "known_errors": ["This sort of step hasn't been checked against measurements. Where 17 saddles from the same search were set against experiments, mostly for small molecules on silicon and metals, r²SCAN+rVV10's energy from the gas was off by 0.38 eV on average (70% of their mean size), and too low in 16. These checks, and any counts of repeated searches, are from calculations in our DFT code, another code. The quickest 26 of 28 steps that were searched afresh in both codes had the same sort of outcome, though in one a search found only a part of the path. Their r²SCAN+rVV10 barriers and other energies differed by a mean 0.018 eV (under 2%), and by at most 0.05 eV but for two reaction energies (0.13 and 0.28 eV), whose searches probably found different products. The other 2 weren't compared.", "In a random 44 steps with a whole barrier, a harder search from another seed moved that by a mean 0.04 eV (3%), and lowered no highest saddle by over 0.05 eV, but in two it found only a barrier 0.3 or 0.5 eV (5 or 48%) higher. Of eight with a partial or stray path, it lowered one by 1.05 eV (75% of those barriers' mean). Of 11 with no barrier, it gave a saddle in one. ", "Energies are electronic ones, extrapolated to no smearing, with no zero-point, thermal or entropy terms and no spin–orbit coupling. They hold for this slab and coverage, and the slab's size wasn't varied for this case."], "reacting_bonds": {"mechanism_searched": "The molecule's F goes to Ti. Its H goes to O. The proton goes by way of a second HF, which takes it and gives up one of its own.", "site_and_mechanism": "over two bonded atoms", "bonds_to_form": ["Ti139–F157", "F159–H158", "O127–H160"], "bonds_to_break": ["F157–H158", "F159–H160"], "bonds_free_to_break_or_stay": ["Ti139–O127"]}, "outcome": "One saddle was found on the path.", "values": [{"quantity": "barrier", "definition": "The energy of the saddle less that of the adsorbed complex. The path itself starts 0.21 eV above the latter, and no barrier between those two was calculated.", "eV": {"r²SCAN+rVV10": 1.17, "HSE06-D3(BJ)": 1.47, "rev-vdW-DF2": 1.22, "RPBE": 1.76}, "agreement": "The slab's 3 methods with dispersion span 0.30 eV, or 26% of r²SCAN+rVV10's value.", "zero_point_term_to_add_eV": {"r²SCAN+rVV10": -0.08}}, {"quantity": "saddle's energy from the gas", "definition": "The energy of the saddle less that of the reactants apart. It's negative where the saddle lies below the gas's level.", "eV": {"r²SCAN+rVV10": 0.44, "HSE06-D3(BJ)": 0.9, "rev-vdW-DF2": 0.65, "RPBE": 1.66}, "agreement": "The slab's 3 methods with dispersion agree on the sign, and span 0.46 eV, or 105% of r²SCAN+rVV10's value. RPBE, without dispersion, has the same sign as r²SCAN+rVV10.", "zero_point_term_to_add_eV": {"r²SCAN+rVV10": 0.08}}, {"quantity": "reverse barrier", "definition": "The energy of the saddle less that of the path's end.", "eV": {"r²SCAN+rVV10": 0.44, "HSE06-D3(BJ)": 0.47, "rev-vdW-DF2": 0.39, "RPBE": 0.58}, "agreement": "The slab's 3 methods with dispersion span 0.08 eV, or 18% of r²SCAN+rVV10's value.", "zero_point_term_to_add_eV": {"r²SCAN+rVV10": -0.12}}, {"quantity": "adsorption energy", "definition": "The energy of the adsorbed complex less that of the reactants apart. It's negative where the gas binds, before it reacts. Only places near the reacting sites were searched.", "eV": {"r²SCAN+rVV10": -0.73, "HSE06-D3(BJ)": -0.58, "rev-vdW-DF2": -0.58, "RPBE": -0.1}, "agreement": "The slab's 3 methods with dispersion agree on the sign, and span 0.15 eV, or 21% of r²SCAN+rVV10's value. RPBE, without dispersion, has the same sign as r²SCAN+rVV10.", "zero_point_term_to_add_eV": {"r²SCAN+rVV10": 0.16}}, {"quantity": "reaction energy", "definition": "The energy of the products apart less that of the reactants apart. It's negative where the step releases energy. The surface after was relaxed from this path's end, and may not be in its lowest form.", "eV": {"r²SCAN+rVV10": 0.4, "HSE06-D3(BJ)": 0.7, "rev-vdW-DF2": 0.55, "RPBE": 1.0}, "agreement": "The slab's 3 methods with dispersion agree on the sign, and span 0.30 eV, or 75% of r²SCAN+rVV10's value. RPBE, without dispersion, has the same sign as r²SCAN+rVV10.", "zero_point_term_to_add_eV": {"r²SCAN+rVV10": 0.13}}, {"quantity": "reaction energy before anything leaves", "definition": "The energy of the path's end less that of the reactants apart.", "eV": {"r²SCAN+rVV10": 0.0, "HSE06-D3(BJ)": 0.42, "rev-vdW-DF2": 0.26, "RPBE": 1.07}, "agreement": "The slab's 3 methods with dispersion span 0.42 eV.", "zero_point_term_to_add_eV": {"r²SCAN+rVV10": 0.2}}, {"quantity": "desorption energy of what leaves", "definition": "The energy of the products apart less that of the path's end. It includes the surface's relaxation afterwards, and no barrier to it was searched for.", "eV": {"r²SCAN+rVV10": 0.4, "HSE06-D3(BJ)": 0.28, "rev-vdW-DF2": 0.29, "RPBE": -0.07}, "agreement": "The slab's 3 methods with dispersion agree on the sign, and span 0.12 eV, or 30% of r²SCAN+rVV10's value. RPBE, without dispersion, has the opposite sign to r²SCAN+rVV10.", "zero_point_term_to_add_eV": {"r²SCAN+rVV10": -0.07}}], "rate_constants": {"about": "log₁₀ of rates in s⁻¹ over one saddle at one site, by harmonic transition-state theory. Each takes its method's energies, and r²SCAN+rVV10's quantum vibrations of the atoms that the zero-point terms cover, with those under 50 cm⁻¹ raised to that. The spread is that of the methods with dispersion. It isn't the whole error, since tunnelling, other paths, anharmonic motion and the other atoms' entropy are left out. None is given where a barrier is too low for the theory, or from a molecule that the method binds by under 3kT. They haven't been checked against measurements, and aren't rates of growth or etching.", "tables": [{"of": "From the adsorbed complex over the saddle. The molecule can desorb instead, so this doesn't rank gases by how readily they react.", "rates": [{"celsius": 25, "log10_per_second": {"r²SCAN+rVV10": -7.0, "HSE06-D3(BJ)": -12.0, "rev-vdW-DF2": -7.8, "RPBE": null}, "spread_in_decades": 5.0}, {"celsius": 250, "log10_per_second": {"r²SCAN+rVV10": 0.7, "HSE06-D3(BJ)": -2.2, "rev-vdW-DF2": 0.2, "RPBE": null}, "spread_in_decades": 2.9}, {"celsius": 600, "log10_per_second": {"r²SCAN+rVV10": 4.6, "HSE06-D3(BJ)": 2.9, "rev-vdW-DF2": 4.3, "RPBE": null}, "spread_in_decades": 1.7}]}, {"of": "Backwards from the path's end over the saddle. The molecule can desorb instead, so this doesn't rank gases by how readily they react.", "rates": [{"celsius": 25, "log10_per_second": {"r²SCAN+rVV10": 6.9, "HSE06-D3(BJ)": 6.3, "rev-vdW-DF2": 7.7, "RPBE": null}, "spread_in_decades": 1.4}, {"celsius": 250, "log10_per_second": {"r²SCAN+rVV10": 9.0, "HSE06-D3(BJ)": 8.7, "rev-vdW-DF2": 9.5, "RPBE": null}, "spread_in_decades": 0.8}, {"celsius": 600, "log10_per_second": {"r²SCAN+rVV10": 10.1, "HSE06-D3(BJ)": null, "rev-vdW-DF2": null, "RPBE": null}}]}]}, "notes": ["Where two minima follow each other on the path, the saddle between them wasn't located. They can differ in conformation or in bonding.", "A separate search over sites and conformers found no product of this equation alone that lies more than 0.05 eV below this path's."], "states": {"about": "All of these are r²SCAN+rVV10's, unless a key names another method. An atom's number is its place in the cell, and a bonded neighbour is any atom within about 1.3 times the sum of the covalent radii, which at a saddle can be a mere contact. Energies count from the surface before the step, with any arriving gas far away. An imaginary wavenumber is from DFT's curvature along a direction that the optimiser's model gave, so its size is roughly a lower limit. Stiff vibrations are the harmonic ones above 1300 cm⁻¹, of the atoms around the reacting bonds alone. A slab's gap and edges are those of the whole thin slab at its k-points, surface states and underside included, so they aren't the material's own. Where a molecule has no bound empty level, its LUMO is a state of its box. The dipole is the whole cell's, and is positive where its positive end is on top. Bader's charges are from VASP's smooth valence density, in basins that critic2 found, and in tests lay up to 0.23 e from those of our DFT code (about 6% of Si's, and 10% of H's). ", "in_order": [{"state": "the surface before the step", "is": "a minimum", "lengths_Å": {"Ti139–O127": 1.97}, "bonded_neighbours_Å": {"O127": "Ti126 1.93, Ti124 1.93, Ti139 1.97", "Ti139": "F151 1.74, F148 1.99, O133 1.93, O135 1.93, O127 1.97, O119 2.07"}, "bader_charges_e": {"O127": -1.17, "Ti139": 2.41}, "gap_eV": {"r²SCAN+rVV10": 2.93, "HSE06-D3(BJ)": 4.07}, "band_edges_from_the_vacuum_eV": {"r²SCAN+rVV10": {"highest_filled": -9.69, "lowest_empty": -6.76}, "HSE06-D3(BJ)": {"highest_filled": -10.55, "lowest_empty": -6.48}}, "dipole_e_Å": -0.01}, {"state": "the first arriving gas", "is": "a molecule of HF", "lengths_Å": {"F157–H158": 0.92}, "stiff_vibrations_per_cm": [4055], "bonded_neighbours_Å": {"F157": "H158 0.92", "H158": "F157 0.92"}, "bader_charges_e": {"F157": -0.77, "H158": 0.77}, "homo_lumo_gap_eV": {"r²SCAN+rVV10": 9.72, "HSE06-D3(BJ)": 10.73}}, {"state": "the second arriving gas", "is": "a molecule of HF", "lengths_Å": {"F159–H160": 0.92}, "stiff_vibrations_per_cm": [4055], "bonded_neighbours_Å": {"F159": "H160 0.92", "H160": "F159 0.92"}, "bader_charges_e": {"F159": -0.77, "H160": 0.77}, "homo_lumo_gap_eV": {"r²SCAN+rVV10": 9.72, "HSE06-D3(BJ)": 10.73}}, {"state": "the adsorbed complex", "is": "a minimum off the path, the lowest that was found with the gas whole, which may lie at another site", "energy_eV": -0.73, "lengths_Å": {"F159–H158": 2.85, "F157–H158": 0.94, "F159–H160": 0.95, "H158–F152": 1.62, "F159–Ti142": 3.09}, "stiff_vibrations_per_cm": [3476, 3624], "bonded_neighbours_Å": {"Ti142": "F155 1.73, F146 1.97, O133 1.93, O136 1.95, O132 1.98, O116 2.12", "F152": "Ti140 1.80", "F157": "H158 0.94", "H158": "F157 0.94", "F159": "H160 0.95", "H160": "F159 0.95"}, "bader_charges_e": {"Ti142": 2.42, "F152": -0.64, "F157": -0.78, "H158": 0.79, "F159": -0.82, "H160": 0.8, "sum over the atoms from the gas": -0.01}, "gap_eV": {"r²SCAN+rVV10": 2.93, "HSE06-D3(BJ)": 4.07}, "dipole_e_Å": -0.05}, {"state": "the path's start", "is": "a minimum", "energy_eV": -0.52, "lengths_Å": {"Ti139–F157": 4.03, "F159–H158": 1.74, "O127–H160": 3.42, "F157–H158": 0.93, "F159–H160": 0.93, "Ti139–O127": 1.96}}, {"state": "intermediate 1", "is": "a minimum", "energy_eV": -0.3, "lengths_Å": {"Ti139–F157": 2.31, "F159–H158": 1.51, "O127–H160": 3.23, "F157–H158": 0.97, "F159–H160": 0.95, "Ti139–O127": 1.98}}, {"state": "the saddle", "is": "a saddle", "energy_eV": 0.44, "lengths_Å": {"Ti139–F157": 2.01, "F159–H158": 1.17, "O127–H160": 1.26, "F157–H158": 1.12, "F159–H160": 1.13, "Ti139–O127": 2.18}, "angles_deg": {"H158–F157–Ti139": 113, "O127–Ti139–F157": 80, "F157–H158–F159": 159, "H160–F159–H158": 90, "F159–H160–O127": 166, "Ti139–O127–H160": 100}, "imaginary_wavenumber_per_cm": 756, "stiff_vibrations_per_cm": [1648, 1920], "bonded_neighbours_Å": {"O127": "H160 1.26, Ti126 2.04, Ti124 2.04, Ti139 2.18", "Ti139": "F151 1.77, F148 2.00, F157 2.01, O135 1.94, O119 2.03, O133 2.16, O127 2.18", "F157": "H158 1.12, Ti139 2.01", "H158": "F157 1.12, F159 1.17", "F159": "H160 1.13, H158 1.17", "H160": "F159 1.13, O127 1.26"}, "bader_charges_e": {"O127": -1.27, "Ti139": 2.42, "F157": -0.72, "H158": 0.75, "F159": -0.73, "H160": 0.7}, "gap_eV": {"r²SCAN+rVV10": 2.93, "HSE06-D3(BJ)": 4.09}, "dipole_e_Å": 0.01}, {"state": "the path's end", "is": "a minimum", "energy_eV": 0.0, "lengths_Å": {"Ti139–F157": 1.8, "F159–H158": 0.94, "O127–H160": 0.99, "F157–H158": 1.76, "F159–H160": 1.78, "Ti139–O127": 2.52}, "stiff_vibrations_per_cm": [3323, 3756], "bonded_neighbours_Å": {"O127": "H160 0.99, Ti126 2.03, Ti124 2.06, Ti139 2.52", "Ti139": "F151 1.77, F157 1.80, F148 1.97, O135 1.91, O119 2.13, O133 2.25, O127 2.52", "F157": "Ti139 1.80", "H158": "F159 0.94", "F159": "H158 0.94", "H160": "O127 0.99"}, "bader_charges_e": {"O127": -1.31, "Ti139": 2.42, "F157": -0.64, "H158": 0.79, "F159": -0.78, "H160": 0.69}, "gap_eV": {"r²SCAN+rVV10": 2.93, "HSE06-D3(BJ)": 4.08}, "dipole_e_Å": 0.09}, {"state": "the surface after the step", "is": "a minimum", "lengths_Å": {"Ti139–F157": 1.77, "O127–H160": 0.98, "Ti139–O127": 2.55}, "stiff_vibrations_per_cm": [3605], "bonded_neighbours_Å": {"O127": "H160 0.98, Ti126 2.01, Ti124 2.03", "Ti139": "F151 1.77, F157 1.77, F148 1.97, O135 1.91, O119 2.15, O133 2.30", "F157": "Ti139 1.77", "H160": "O127 0.98"}, "bader_charges_e": {"O127": -1.31, "Ti139": 2.41, "F157": -0.59, "H160": 0.7}, "gap_eV": {"r²SCAN+rVV10": 2.93, "HSE06-D3(BJ)": 4.09}, "band_edges_from_the_vacuum_eV": {"r²SCAN+rVV10": {"highest_filled": -9.67, "lowest_empty": -6.74}, "HSE06-D3(BJ)": {"highest_filled": -10.55, "lowest_empty": -6.45}}, "dipole_e_Å": -0.01}, {"state": "the leaving gas", "is": "a molecule of HF", "lengths_Å": {"F159–H158": 0.92}, "stiff_vibrations_per_cm": [4052], "bonded_neighbours_Å": {"H158": "F159 0.92", "F159": "H158 0.92"}, "bader_charges_e": {"H158": 0.75, "F159": -0.75}, "homo_lumo_gap_eV": {"r²SCAN+rVV10": 9.72, "HSE06-D3(BJ)": 10.73}}]}, "structures": {"about": "Positions in Å of the reacting groups and the atoms that hold them, with the vacuum along +z. The minima and saddles are r²SCAN+rVV10's. The slab is periodic in its plane, so two bonded atoms may be printed a cell apart.", "the path's start": "O119 5.64 12.43 17.61; Ti124 7.53 9.18 18.25; Ti126 3.75 9.15 18.27; O127 5.64 9.50 18.51; O133 3.76 11.00 19.10; O135 7.54 11.01 19.00; Ti139 5.64 11.28 19.34; F148 5.65 13.18 19.92; F151 5.78 10.82 21.02; F157 3.59 9.43 22.27; H158 4.39 8.94 22.28; F159 5.81 7.96 22.10; H160 6.52 8.25 21.56", "the saddle": "O119 5.75 12.46 17.70; Ti124 7.60 9.14 18.26; Ti126 3.78 9.25 18.28; O127 5.70 9.39 18.97; O133 3.80 11.06 18.92; O135 7.57 10.96 18.80; Ti139 5.84 11.50 19.48; F148 5.07 13.31 19.84; F151 6.92 12.17 20.72; F157 4.97 10.81 21.16; H158 5.26 9.76 21.40; F159 5.68 8.68 21.22; H160 5.71 8.88 20.12", "the path's end": "O119 5.76 12.48 17.70; Ti124 7.65 9.12 18.25; Ti126 3.75 9.25 18.26; O127 5.69 9.20 18.87; O133 3.82 11.02 18.98; O135 7.54 10.90 18.94; Ti139 5.90 11.59 19.63; F148 5.00 13.33 19.85; F151 7.03 12.50 20.65; F157 5.36 10.67 21.08; H158 5.47 9.05 21.76; F159 5.67 8.19 21.45; H160 5.68 8.79 19.77"}, "run_times": ["search for the step's paths with the learned potential PET-MAD and D3(BJ) (160 atoms): 6,099 s on 16 vCPUs (AMD EPYC).", "starts for a second search with the learned potential PET-MAD and D3(BJ) (160 atoms): 666 s on 8 vCPUs (AMD EPYC).", "searches for saddles and their ends with a learned potential, and not DFT (160 atoms): 41 s on one shared H100.", "single points on a second search's paths with the learned potential PET-MAD and D3(BJ) (160 atoms): 182 s on 4 vCPUs (Intel Xeon).", "r²SCAN+rVV10 relaxation in VASP, with the learned potential PET-MAD choosing the steps, 13 runs (156 to 160 atoms): 757 to 2,253 s each on 32 vCPUs (AMD EPYC, Intel Xeon).", "r²SCAN+rVV10 single point in VASP, after a rough start in RPBE, 17 runs (156 to 160 atoms): 420 to 1,361 s each on 32 vCPUs (AMD EPYC, Intel Xeon).", "r²SCAN+rVV10 relaxation of a molecule in VASP, with the learned potential PET-MAD choosing the steps, 2 runs (2 atoms): 72 to 112 s each on 8 vCPUs (AMD EPYC, Intel Xeon).", "r²SCAN+rVV10 single point of a molecule in VASP, after a rough start in RPBE, 2 runs (2 atoms): 94 to 153 s each on 8 vCPUs (AMD EPYC, Intel Xeon).", "r²SCAN+rVV10 search for saddles and their ends in VASP, with the learned potential PET-MAD choosing the steps (160 atoms): 12,233 s on 32 vCPUs (AMD EPYC).", "search for the lowest product with the learned potential PET-MAD and D3(BJ), 2 runs (158 to 160 atoms): 550 to 602 s each on 16 vCPUs (Intel Xeon).", "first guesses at the step's saddles with the learned potential PET-MAD and D3(BJ) (158 atoms): 822 s on 16 vCPUs (AMD EPYC).", "relaxations with a learned potential, and not DFT (158 atoms): 33 s on one shared H100.", "checks of the proposed structures with the learned potential PET-MAD and D3(BJ) (158 atoms): 31 s on 8 vCPUs (Intel Xeon).", "rev-vdW-DF2 single point of a molecule in VASP, after a rough start in RPBE, 2 runs (2 atoms): 28 to 34 s each on 8 vCPUs (AMD EPYC).", "RPBE single point of a molecule in VASP, after a rough start in RPBE, 2 runs (2 atoms): 15 to 20 s each on 8 vCPUs (AMD EPYC).", "HSE06-D3(BJ) single point of a molecule in VASP, after a rough start in RPBE, 2 runs (2 atoms): 22 to 30 s each on 8 vCPUs (AMD EPYC).", "rev-vdW-DF2 single point in VASP, after a rough start in RPBE, 5 runs (156 to 160 atoms): 564 to 814 s each on 16 vCPUs (AMD EPYC, Intel Xeon).", "RPBE single point in VASP, after a rough start in RPBE, 5 runs (156 to 160 atoms): 397 to 779 s each on 16 vCPUs (AMD EPYC, Intel Xeon).", "HSE06-D3(BJ) single point in VASP, after a rough start in RPBE, 5 runs (156 to 160 atoms): 3,427 to 15,535 s each on 32 vCPUs (AMD EPYC, Intel Xeon).", "r²SCAN+rVV10 force constants by finite differences in VASP, 5 runs (156 to 160 atoms): 8,858 to 20,231 s each on 32 vCPUs (AMD EPYC, Intel Xeon).", "r²SCAN+rVV10 force constants by finite differences in VASP, 2 runs (2 atoms): 239 to 263 s each on 8 vCPUs (AMD EPYC)."]}